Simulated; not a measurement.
{"formula": "Au2BiSb", "space_group": "R-3m", "property": "orbital make-up of the electronic states", "method": {"name": "r²SCAN+rVV10, with Löwdin's projections of the states", "program": "our DFT code", "known_error": "In our tests on 61 crystals, our DFT code and VASP agreed within 0.05 eV on a centre and 1 point on a share nine times in ten, but another choice of orbitals often changes a share by 10 to 60% of itself, and typically moves a centre by 0.1 eV, or by 0.3 for an early metal's d and 0.7 for a metal's p."}, "notes": ["Our DFT code projects the states on free atoms' orbitals, made orthogonal by Löwdin's method, and our own script averages over energy, so counts and shares are approximate.", "A shell's centre is the mean energy of the middle 80% of its filled states, over all its element's atoms, and its marks are the means around their 10% and 90% points. Its count includes its share of the bonds, so a formally empty shell has one too.", "Energies are from the Fermi level, and states are counted down to −12 eV, or −17 for Bi 6s, Bi 6p, Sb 5s and Sb 5p. A shell may have gaps between its marks, so its centre is a mean and needn't be a level. Weight in a distant band can pull a mark far out, and the centre too.", "Densities of states are of both spins, and are converged to about 5%, except beside narrow peaks and in dips. Those at the Fermi level are averaged over about 0.1 eV, so beside a steep edge they take in its tail.", "The rest of the states lies in shells that aren't named, such as most elements' outer s, or in no orbital, as between the atoms. Most metals' empty p shells aren't projected on, so their neighbours' counts and shares take in part of that weight.", "These states are calculated without spin–orbit coupling, which would split Au 5d, Bi 6p and Sb 5p."], "values": {"filled_shells": {"Au 5d": {"electrons_per_atom": 9.6, "centre_eV": -4.85, "lower_mark_eV": -5.9, "upper_mark_eV": -3.6}, "Bi 6s": {"electrons_per_atom": 1.9, "centre_eV": -11.08, "lower_mark_eV": -12.3, "upper_mark_eV": -4.7}, "Bi 6p": {"electrons_per_atom": 3.2, "centre_eV": -3.34, "lower_mark_eV": -6.3, "upper_mark_eV": -0.5}, "Sb 5s": {"electrons_per_atom": 1.8, "centre_eV": -9.39, "lower_mark_eV": -11.0, "upper_mark_eV": -2.6}, "Sb 5p": {"electrons_per_atom": 3.4, "centre_eV": -3.58, "lower_mark_eV": -6.4, "upper_mark_eV": -0.5}}, "states_at_the_fermi_level_per_eV_per_atom": 0.43, "mean_states_per_eV_per_atom_in_ranges_from_the_fermi_level": {"−1.5 to 0 eV": 0.45, "−0.3 to 0 eV": 0.44, "0 to 0.3 eV": 0.47, "0 to 1.5 eV": 0.45}, "shares_at_the_fermi_level_percent": {"Bi 6p": 36, "Sb 5p": 35, "Au 5d": 13, "Sb 5s": 2, "Bi 6s": 1, "the rest": 13}, "states_at_the_fermi_level_per_eV_per_atom_of_its_element": {"Au 5d": 0.11, "Bi 6s": 0.017, "Bi 6p": 0.62, "Sb 5s": 0.035, "Sb 5p": 0.61}}, "structure": {"cell": {"a": 4.079, "c": 19.885}, "sites": [["Au", "6c", 0, 0, 0.2446], ["Bi", "3a", 0, 0, 0], ["Sb", "3b", 0, 0, 0.5]], "relaxed_in": "r²SCAN+rVV10", "starting_structure": "a calculated one from the Alexandria database"}, "ground_state": {"method": "r²SCAN+rVV10", "program": "our DFT code", "energy_above_hull_meV_per_atom": 31, "magnetic_order": "none"}, "notes_on_the_results": {"notes": ["Within 1.5 eV of the Fermi level the density of states, per eV and atom and averaged over about 0.1 eV, is highest (0.50) at +0.45 eV. Within 1.5 eV of the Fermi level it is lowest (0.36) at +1.40 eV."]}, "run_times": {"this_property": ["Our DFT code, r²SCAN+rVV10 single point with density of states (4 atoms, 10×10×10 k-mesh, 19×19×19 k-mesh for the density of states): 16 s on 16 vCPUs (AMD EPYC)."]}}